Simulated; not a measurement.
{"formula": "KNa2AsBr6", "space_group": "R3", "property": "spin–orbit splittings at the band edges", "method": {"name": "r²SCAN with spin–orbit coupling", "program": "dft", "known_error": "In our tests on 11 semiconductors with no atom heavier than tellurium, r²SCAN's split-off energies were typically 5% under the measured ones (in Carrier and Wei, arXiv:cond-mat/0403409), while its gaps are usually too narrow, and its spin splittings have had only one test against measurement (Sakano et al., arXiv:1205.3005)."}, "notes": ["The bands, and so the gap, were made self-consistent with spin–orbit coupling, with no atom moved.", "Coordinates of k are in the reciprocal axes of the conventional cell.", "The remaining notes are on the crystal's structure and ground state.", "The gap of a halide in r²SCAN+rVV10 is typically 25 to 35% too narrow, by our tests."], "structure": {"cell": {"a": 7.322, "c": 19.869}, "sites": [["K", "3a", 0, 0, 0], ["Na", "3a", 0, 0, 0.1895], ["Na", "3a", 0, 0, 0.7112], ["As", "3a", 0, 0, 0.5191], ["Br", "9b", 0.0296, 0.354, 0.1096], ["Br", "9b", 0.0708, 0.7063, 0.2662]], "relaxed_in": "r²SCAN+rVV10", "starting_structure": "a calculated one from the Alexandria database"}, "values": {"r²SCAN_gap_without_the_coupling_eV": 3.5, "r²SCAN_gap_with_the_coupling_eV": 3.35, "valence_top_at": "near k = (0.39, −0.31, 0.24)", "conduction_bottom_at": "near k = (0.38, −0.15, 0.28)", "valence_spin_splitting_meV": 72, "conduction_spin_splitting_meV": 71}, "ground_state": {"method": "r²SCAN+rVV10", "program": "dft", "energy_above_hull_meV_per_atom": 57, "magnetic_order": "none"}, "notes_on_the_results": {"notes": ["Without the coupling, the conduction edge at the zone-boundary point k = (0.5, 0, 0.5) has three levels within 351 meV. With it, the second pair of levels there lies 183 meV higher than the first, and the third 413 meV higher. The closest fit to one threefold level has a split-off energy of 180 meV. That doesn't count as a value, since levels so far apart may be unrelated, and fit by chance.", "Without the coupling, the valence edge isn't a threefold level that lies clear of the other bands, so it gets no split-off energy.", "Spins at the valence edge: the band's two branches lie 72 meV apart. The edge is a valley away from the k-points at which time reversal makes them meet, so it has no linear coefficient. Of such points the band comes nearest to the edge at the zone-boundary point k = (0.5, 0, 0.5), 56 meV lower, near which its branches part by 2αk, with α of 0.20 eV Å roughly along [3 1 1], 0.15 roughly along [1 2 0], and 0.06 at right angles to both.", "Spins at the conduction edge: the band's two branches lie 71 meV apart. The edge is a valley away from the k-points at which time reversal makes them meet, so it has no linear coefficient. Of such points the band comes nearest to the edge at the zone-boundary point k = (0.5, 0, 0.5), 23 meV higher, near which its branches part by 2αk, with α of 0.25 eV Å roughly along [1 −3 0], 0.10 roughly along [3 2 0], and next to nothing at right angles to both."]}, "run_times": {"this_property": ["r²SCAN single point, 2 runs (10 atoms): 10 s (50 k-points) and 31 s (5×5×5 k-mesh) on 4 vCPUs (Intel Xeon).", "r²SCAN single point with band energies, 2 runs (10 atoms, 50 k-points): 26 s (bands at 42 k-points) and 27 s (bands at 23 k-points) on 4 vCPUs (Intel Xeon).", "r²SCAN+SOC single point with band energies (10 atoms, 50 k-points, with a search for the band edges over many further k-points): 36 s on 16 vCPUs (Intel Xeon).", "Together these used 16 vCPU-minutes."]}}